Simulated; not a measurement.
{"formula": "Pt6AgZn10", "space_group": "P-31m", "property": "orbital make-up of the electronic states", "method": {"name": "r²SCAN, with Löwdin's projections of the states", "program": "our DFT code", "known_error": "In our tests on 61 crystals, our DFT code and VASP agreed within 0.05 eV on a centre and 1 point on a share nine times in ten, but another choice of orbitals often changes a share by 10 to 60% of itself, and typically moves a centre by 0.1 eV, or by 0.3 for an early metal's d and 0.7 for a metal's p."}, "notes": ["Our DFT code projects the states on free atoms' orbitals, made orthogonal by Löwdin's method, and our own script averages over energy, so counts and shares are approximate.", "A shell's centre is the mean energy of the middle 80% of its filled states, over all its element's atoms, and its marks are the means around their 10% and 90% points. Its count includes its share of the bonds, so a formally empty shell has one too.", "In our tests against measurement (in arXiv:1505.05245 and arXiv:2007.11150), r²SCAN put the d states of Zn and Cd 1.6 to 3.2 eV too high.", "Energies are from the Fermi level, and states are counted down to −12 eV, or −17 for Zn 3d. A shell may have gaps between its marks, so its centre is a mean and needn't be a level. Weight in a distant band can pull a mark far out, and the centre too.", "Densities of states are of both spins, and are converged to about 5%, except beside narrow peaks and in dips. Those at the Fermi level are averaged over about 0.1 eV, so beside a steep edge they take in its tail.", "These states are calculated without spin–orbit coupling, which would split Pt 5d."], "caution": "Some of these results are doubtful; see the notes after them.", "values": {"filled_shells": {"Pt 5d": {"electrons_per_atom": 9.4, "centre_eV": -3.34, "lower_mark_eV": -6.0, "upper_mark_eV": -1.8}, "Ag 4d": {"electrons_per_atom": 9.9, "centre_eV": -4.87, "lower_mark_eV": -6.2, "upper_mark_eV": -3.0}, "Zn 3d": {"electrons_per_atom": 10.0, "centre_eV": -7.45, "lower_mark_eV": -8.1, "upper_mark_eV": -6.6}}, "states_at_the_fermi_level_per_eV_per_atom": 0.32, "mean_states_per_eV_per_atom_in_ranges_from_the_fermi_level": {"−1.5 to 0 eV": 0.34, "−0.3 to 0 eV": 0.32, "0 to 0.3 eV": 0.28, "0 to 1.5 eV": 0.26}, "shares_at_the_fermi_level_percent": {"Pt 5d": 25, "Zn 3d": 2, "Ag 4d": 1, "the rest": 72}, "states_at_the_fermi_level_per_eV_per_atom_of_its_element": {"Pt 5d": 0.23, "Ag 4d": 0.052, "Zn 3d": 0.01}}, "structure": {"cell": {"a": 7.484, "c": 5.197}, "sites": [["Pt", "6k", 0.3648, 0, 0.2004], ["Ag", "1a", 0, 0, 0], ["Zn", "2c", "1/3", "2/3", 0], ["Zn", "2d", "1/3", "2/3", 0.5], ["Zn", "6k", 0.2923, 0, 0.6834]], "relaxed_in": "r²SCAN", "starting_structure": "a calculated one from the Alexandria database"}, "ground_state": {"method": "r²SCAN", "program": "our DFT code", "energy_above_hull_meV_per_atom": 81, "magnetic_order": "none"}, "notes_on_the_results": {"notes": ["Within 1.5 eV of the Fermi level the density of states, per eV and atom and averaged over about 0.1 eV, is highest (0.36) at −1.40 eV. Within 1.5 eV of the Fermi level it is lowest (0.19) at +1.20 eV.", "The rest of the states lies in shells that aren't named, such as most elements' outer s, or in no orbital, as between the atoms. At the Fermi level it is so large that the named shells are a poor description. Most metals' empty p shells aren't projected on, so their neighbours' counts and shares take in part of that weight."]}, "run_times": {"this_property": ["Our DFT code, r²SCAN single point with density of states (17 atoms, 252 k-points, 1,300-point k-mesh for the density of states): 85 s on 16 vCPUs (Intel Xeon)."]}}